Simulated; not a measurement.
{"formula": "KPtIO6", "space_group": "P312", "property": "phonon spectrum", "method": {"name": "harmonic phonons by finite displacements in r²SCAN", "program": "The DFT code for the forces and phonopy 4.13 for the dynamical matrices, with our own scripts for the force constants, their interpolation and the sums", "known_error": "In our tests of r²SCAN on insulators without moments, the highest optical frequency at Γ, without any longitudinal shift, was typically 1.3% from the measured one (91 crystals) and the entropy at 298 K 1.2% (62), with nine in ten within about 6 and 4%, but one soft polar mode was 30% too low. Those tests had phonopy's usual interpolation, and not this one, which hasn't been tested against measurement. It's least sure for the softest sound waves, which it can make too stiff or too soft, and so for the displacements, above all in layers, chains or molecules."}, "notes": ["The force constants are from frozen waves at 4 distinct wavevectors, on a superlattice that is at least 10 Å across.", "The LO–TO splitting is from Born charges and ε∞ found by perturbation theory with r²SCAN.", "The optical frequencies at Γ are without the shift of the longitudinal modes.", "The sums over the modes are given whether or not the crystal survives to each temperature, and leave out anharmonicity and thermal expansion.", "An instability between the calculated wavevectors could be missed, as could a weak one to a uniform strain.", "The Debye temperature is that of a Debye spectrum with the same mean frequency, and can lie far from the usual one, which rests on the sound waves.", "The values leave out spin–orbit coupling.", "The remaining notes are on the crystal's structure and ground state.", "In our tests on compounds of Rh, Ir, Pd, Pt or Au with oxygen or a halogen, the gap in r²SCAN was typically 30 to 50% narrower than HSE06's, which may itself be too wide.", "With spin–orbit coupling a gap in r²SCAN is usually too narrow, so it needn't be nearer the real one than the gap without."], "structure": {"cell": {"a": 5.184, "c": 6.02}, "sites": [["K", "1a", 0, 0, 0], ["Pt", "1d", "1/3", "2/3", 0.5], ["I", "1f", "2/3", "1/3", 0.5], ["O", "6l", 0.3753, 0.0146, 0.6772]], "relaxed_in": "r²SCAN", "starting_structure": "a calculated one, made by putting other elements into a structure from the Materials Project or the Crystallography Open Database and relaxing it with the learned potential PET-OMat"}, "values": {"has_imaginary_modes": false, "highest_frequency_cm-1": 679, "optical_frequencies_at_gamma_cm-1": [107, 107, 150, 189, 226, 226, 249, 305, 305, 326, 340, 340, 495, 495, 536, 572, 579, 579, 599, 599, 646, 659, 669, 669], "highest_longitudinal_frequency_at_gamma_cm-1": 679, "frequencies_at_zone_boundary_cm-1": {"A": [32, 32, 55, 102, 102, 184, 188, 225, 225, 246, 304, 304, 325, 340, 340, 495, 495, 537, 572, 579, 579, 600, 600, 660, 668, 668, 678], "L": [62, 68, 105, 106, 127, 146, 187, 203, 232, 245, 257, 299, 299, 352, 370, 490, 525, 539, 575, 595, 608, 613, 619, 623, 647, 673, 674], "M": [62, 84, 91, 115, 116, 152, 187, 202, 232, 246, 259, 295, 301, 351, 370, 490, 525, 545, 576, 595, 610, 613, 616, 617, 649, 671, 679]}, "dispersion_cm-1": {"(ζ, 0, 0)": {"ζ = 0": [0, 0, 0, 107, 115, 150, 189, 226, 228, 249, 305, 305, 326, 340, 350, 495, 536, 572, 574, 579, 585, 599, 619, 646, 659, 669, 677], "ζ = 1/4*": [36, 51, 104, 106, 119, 149, 163, 226, 228, 254, 276, 302, 314, 347, 361, 493, 529, 554, 576, 586, 597, 602, 622, 634, 654, 670, 678], "ζ = 1/2": [62, 84, 91, 115, 116, 152, 187, 202, 232, 246, 259, 295, 301, 351, 370, 490, 525, 545, 576, 595, 610, 613, 616, 617, 649, 671, 679]}, "(ζ, ζ, 0)": {"ζ = 0": [0, 0, 0, 107, 115, 150, 189, 226, 228, 249, 305, 305, 326, 340, 350, 495, 536, 572, 574, 579, 585, 599, 619, 646, 659, 669, 677], "ζ = 1/3*": [85, 97, 110, 111, 119, 152, 179, 195, 206, 255, 262, 300, 314, 339, 377, 498, 516, 534, 588, 594, 607, 613, 613, 618, 645, 674, 676], "ζ = 1/2": [62, 84, 91, 115, 116, 152, 187, 202, 232, 246, 259, 295, 301, 351, 370, 490, 525, 545, 576, 595, 610, 613, 616, 617, 649, 671, 679]}, "(0, 0, ζ)": {"ζ = 0": [0, 0, 0, 107, 107, 179, 192, 226, 226, 249, 305, 305, 326, 340, 340, 495, 495, 536, 572, 579, 579, 599, 599, 659, 669, 669, 679], "ζ = 1/4*": [23, 24, 38, 104, 106, 181, 190, 224, 227, 248, 304, 305, 326, 339, 341, 495, 495, 536, 572, 579, 579, 599, 600, 659, 669, 669, 678], "ζ = 1/2": [32, 32, 55, 102, 102, 184, 188, 225, 225, 246, 304, 304, 325, 340, 340, 495, 495, 537, 572, 579, 579, 600, 600, 660, 668, 668, 678]}}, "density_of_states": {"bin_width_cm-1": 40, "percent_of_modes": [1, 6, 10, 6, 4, 7, 7, 8, 5, 3, 0, 0, 4, 7, 9, 12, 12]}, "mean_frequency_cm-1": 379, "mean_frequency_by_element_cm-1": {"K": 125, "Pt": 198, "I": 267, "O": 470}, "debye_temperature_of_the_mean_frequency_K": 727, "widest_gap_cm-1": 113, "branch_groups": [{"branches": 9, "range_cm-1": [0, 232], "kinetic_energy_percent": {"K": 33, "O": 29, "Pt": 23, "I": 15}}, {"branches": 4, "range_cm-1": [245, 326], "kinetic_energy_percent": {"O": 66, "I": 19, "Pt": 14}}, {"branches": 2, "range_cm-1": [339, 377], "kinetic_energy_percent": {"O": 76, "I": 19}}, {"branches": 12, "range_cm-1": [490, 679], "kinetic_energy_percent": {"O": 94}}], "zero_point_energy_meV_per_atom": 70.5, "vibrational_free_energy_meV_per_atom": {"50 K": 70, "100 K": 68, "200 K": 59, "298 K": 42, "600 K": -43, "1000 K": -212}, "vibrational_entropy_J_per_K_mol_atoms": {"50 K": 1.8, "100 K": 5.5, "200 K": 12.9, "298 K": 19.4, "600 K": 34.1, "1000 K": 46.2}, "isochoric_heat_capacity_J_per_K_mol_atoms": {"50 K": 3.3, "100 K": 7.6, "200 K": 14.3, "298 K": 18.4, "600 K": 22.9, "1000 K": 24.2}, "isochoric_specific_heat_at_298_K_J_per_g_K": 0.362, "mean_on_site_force_constant_N_per_m": {"K": 39, "Pt": 714, "I": 776, "O": 239}, "rms_displacement_along_one_axis_at_298_K_Å": {"K": 0.125, "Pt": 0.072, "I": 0.073, "O": 0.095}, "rms_displacement_along_one_axis_at_0_K_Å": {"K": 0.061, "Pt": 0.028, "I": 0.03, "O": 0.056}, "rms_displacement_by_axis_at_298_K_Å": {"K": {"c": 0.105, "perpendicular to c": 0.135}, "Pt": {"c": 0.09, "perpendicular to c": 0.062}, "I": {"c": 0.09, "perpendicular to c": 0.063}, "O": {"c": 0.107, "perpendicular to c": 0.088}}}, "ground_state": {"method": "r²SCAN", "program": "dft", "energy_above_hull_meV_per_atom": 0, "magnetic_order": "none"}, "notes_on_the_results": {"notes": ["For the interpolation, each force constant, apart from the dipoles' part, which is summed by Ewald's method, is shared among its pair's periodic images, with weights that fall as the seventh power of their distance, and the shares are then adjusted to meet Born and Huang's conditions of rotational invariance and zero stress. That leaves the modes at the superlattice's own wavevectors as they were calculated.", "The zone's boundary is listed only where a wave doubles the cell. The softest mode there has 47% of its kinetic energy on Pt, 30% on I and 23% on O, and moves the atoms mostly perpendicular to c.", "The dispersion's lines are in the reciprocal axes of the conventional cell, and run from Γ up to the wave that doubles the primitive cell. A point with * is interpolated, which is least sure for the lowest branches, and can make a real mode imaginary, or an imaginary one real. At ζ = 0 the longitudinal modes have their shift for that direction."]}, "run_times": {"this_property": ["r²SCAN single point, 13 runs (9 atoms, 192 k-points): 17 to 48 s each on 4 vCPUs (Intel Xeon), summing to 6.5 min.", "r²SCAN single point, 34 runs (18 atoms, 96 k-points): 8 to 30 s each on 16 vCPUs, summing to 11 min.", "r²SCAN DFPT permittivity and Born charges with their ground state (9 atoms, 150 k-points, further k-points of its own for the field's response): 11 s on 16 vCPUs (Intel Xeon).", "phonopy, phonon spectrum and thermal properties from given force constants (9 atoms): 3 s on 4 vCPUs (AMD EPYC).", "phonopy, phonon spectrum and thermal properties from given force constants (9 atoms): 24 s on 1 vCPU (Intel Xeon).", "phonopy, phonon density of states from given force constants (9 atoms): 10 s on 1 vCPU (Intel Xeon).", "phonopy, phonon dispersion from given force constants (9 atoms): 1 s on 1 vCPU (Intel Xeon).", "Together these used 3.4 vCPU-hours."]}}